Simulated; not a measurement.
{"formula": "Sc6GeP2S3", "space_group": "C2/m", "property": "electric field gradients and quadrupole couplings", "method": {"name": "r²SCAN", "program": "dft", "known_error": "In our tests on 74 crystals, 83 quadrupole couplings of various elements lay typically 10% from the measured ones, and within 25% four times in five, though small ones can be far off."}, "notes": ["The gradients are for atoms at rest. Vzz is the tensor's principal value of largest size. A coupling is the size of eQVzz/h, for the isotope's tabulated quadrupole moment Q (Stone, IAEA, INDC(NDS)-0833, 2021). A site's number counts its element's sites in the structure's order."], "caution": "Some of these results are doubtful; see the notes after them.", "values": {"sites": {"Sc1": {"Vzz_1e21_V_per_m2": -1.1, "asymmetry": 0.21, "Vzz_axis": "along its bonds to Ge and S", "isotope": "45Sc", "quadrupole_coupling_size_MHz": 5.86, "highest_NQR_line_MHz": 1.25}, "Sc2": {"Vzz_1e21_V_per_m2": 0.21, "asymmetry": 0.1, "Vzz_axis": "at 50° to its shortest bond (to P)", "isotope": "45Sc", "quadrupole_coupling_size_MHz": 1.11, "highest_NQR_line_MHz": 0.237}, "Sc3": {"Vzz_1e21_V_per_m2": 1.1, "asymmetry": 0.21, "Vzz_axis": "along its bonds to P and S", "isotope": "45Sc", "quadrupole_coupling_size_MHz": 5.83, "highest_NQR_line_MHz": 1.24}, "Ge": {"Vzz_1e21_V_per_m2": -0.92, "asymmetry": 0.68, "isotope": "73Ge", "quadrupole_coupling_size_MHz": 4.34, "highest_NQR_line_MHz": 0.696}, "P": {"Vzz_1e21_V_per_m2": 0.24, "asymmetry": 0.46}, "S1": {"Vzz_1e21_V_per_m2": -0.98, "asymmetry": 0.33, "isotope": "33S", "quadrupole_coupling_size_MHz": 1.65, "highest_NQR_line_MHz": 0.837}, "S2": {"Vzz_1e21_V_per_m2": -0.65, "asymmetry": 0.12, "isotope": "33S", "quadrupole_coupling_size_MHz": 1.09, "highest_NQR_line_MHz": 0.544}}}, "structure": {"cell": {"a": 16.384, "b": 3.744, "c": 7.521, "beta": 103.56}, "sites": [["Sc", "4i", 0.1664, 0, 0.0893], ["Sc", "4i", 0.1697, 0, 0.5778], ["Sc", "4i", 0.4986, 0, 0.7496], ["Ge", "2a", 0, 0, 0], ["P", "4i", 0.3331, 0, 0.666], ["S", "2c", 0, 0, 0.5], ["S", "4i", 0.3327, 0, 0.1679]], "relaxed_in": "r²SCAN", "starting_structure": "a calculated one from the Alexandria database"}, "ground_state": {"method": "r²SCAN", "program": "dft", "energy_above_hull_meV_per_atom": 7, "magnetic_order": "none"}, "notes_on_the_results": {"notes": ["At Sc2, a coarser mesh of k-points changes the gradient by 10%.", "At Ge, P, S1 and S2, a coarser mesh of k-points may change the gradient by up to a quarter, or by 0.04 × 10²¹ V/m² where it is small."]}, "run_times": {"this_property": ["r²SCAN single point with electric field gradients, 2 runs (12 atoms): 13 s (450 k-points) and 20 s (972 k-points) on 16 vCPUs (AMD EPYC)."]}}